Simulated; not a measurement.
{"formula": "CdAsP", "space_group": "I2_12_12_1", "property": "surface energy and band edges", "of": {"face": "(0 1 1)", "termination": "half a plane of Cd, with As at 1.72 Å beneath it as cut"}, "method": {"name": "r²SCAN on a slab, with HSE06 for the band edges that are marked so", "program": "dft", "known_error": "In our tests on ten faces, ionisation energies were on average 0.4 eV off in HSE06 and 0.8 in r²SCAN, and up to 1.1 and 1.7 too low (MgO), and seven faces' affinities 0.3 and 0.4 eV off on average, and up to 0.9 and 1.2; the surface energy is untested."}, "notes": ["The band edges are the crystal's own, and leave out the face's states in the gap.", "The cut leaves half of one plane on each side, and a face that ends in a whole plane can have very different values.", "The cut breaks 3.9 Cd–As (2.74 Å) and 3.9 Cd–P (2.62 Å) bonds per nm², for the two new faces together.", "The slab is bare and stoichiometric. A learned potential (PET-OMat) chose its cut and starting positions, from which r²SCAN relaxed it, with its middle held. A reconstruction may have been missed."], "values": {"surface_energy_J_per_m2": 0.7, "ionisation_energy_eV": 4.25, "electron_affinity_eV": 3.42, "ionisation_energy_hse06_eV": 4.33, "electron_affinity_hse06_eV": 3.19, "gap_at_face_eV": 0.49, "empty_surface_states_below_conduction_bottom_eV": 0.34, "tensile_surface_stress_averaged_over_directions_N_per_m": -0.6, "outer_atoms_move_out_from_slab_middle_A": {"Cd": -0.58}}, "structure": {"cell": {"a": 4.594, "b": 7.627, "c": 8.175}, "sites": [["Cd", "4a", 0.1351, 0, 0.25], ["As", "4b", 0.25, 0.5579, 0], ["P", "4c", 0, 0.25, 0.6711]], "relaxed_in": "r²SCAN", "starting_structure": "a calculated one from the Materials Project", "slab": {"atoms": 48, "thickness_A": 22.3, "surface_cell": {"a": 4.59, "b": 11.18, "gamma": 90.0}}}, "ground_state": {"method": "r²SCAN", "program": "dft", "energy_above_hull_meV_per_atom": 30, "magnetic_order": "none"}, "notes_on_the_results": {"notes": ["Another cut of this face gives 0.61 J/m², as the mean of its two sides.", "The remaining notes are on the crystal's structure and ground state.", "At its size, the gap in r²SCAN is typically 20 to 40% too narrow, by our tests, and can be under half the real one."]}, "run_times": {"this_property": ["The learned potential PET-OMat, first guess at the structure, which DFT may not use (6 atoms): 8 s on 4 vCPUs (Intel Xeon).", "The learned potential PET-OMat, screening and relaxations of candidate slabs, 3 runs (at most 128 atoms): from 39 s (1 face) to 5.3 min (12 faces) on 16 vCPUs, summing to 6.9 min.", "r²SCAN single point, 3 runs (cell with vacuum): from 4 s (42 atoms, 20 k-points) to 7 s (42 atoms, 63 k-points) on one H100 GPU, summing to 16 s.", "r²SCAN single point, 6 runs: from 28 s (6 atoms, 240 k-points) to 4.8 min (12 atoms, 756 k-points) on 4 vCPUs, summing to 10 min.", "r²SCAN single point, 16 runs: from 19 s (36 atoms, 6 k-points, cell with vacuum) to 3.6 min (42 atoms, 63 k-points, cell with vacuum) on 16 vCPUs, summing to 23 min.", "r²SCAN relaxation in a fixed cell (30 atoms, 12 k-points, cell with vacuum, 9 steps): 3.9 min on 4 vCPUs (Intel Xeon 6975P-C).", "r²SCAN relaxation in a fixed cell, 8 runs (cell with vacuum): from 61 s (48 atoms, 10 k-points, 5 steps) to 3.1 min (72 atoms, 9 k-points, 7 steps) on 16 vCPUs (AMD EPYC), summing to 15 min.", "r²SCAN single point with band energies, 4 runs (cell with vacuum): from 1.9 min (48 atoms, 21 k-points, bands at 18 k-points) to 7.6 min (42 atoms, 63 k-points, bands at 20 k-points) on 16 vCPUs, summing to 16 min.", "r²SCAN single point with band energies (6 atoms, 144 k-points, bands at 1 k-point): 6 s on 4 vCPUs (Intel Xeon 6975P-C).", "HSE06 single point with band energies (6 atoms, 144 k-points, bands at 2 k-points): 36 s on 16 vCPUs (AMD EPYC).", "HSE06 single point, 4 runs (cell with vacuum): from 20 min (36 atoms, 6 k-points) to 2.8 h (36 atoms, 8 k-points) on 16 vCPUs (AMD EPYC), summing to 4.4 h.", "Together these used 88 vCPU-hours and 16 s of an H100.", "These runs were for 4 cuts of its faces together."]}}